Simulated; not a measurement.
{"formula": "HgC2NH8Br3", "space_group": "P2_1/m", "property": "Bader charges", "method": {"name": "r²SCAN+rVV10, with Bader's analysis of the density", "program": "our DFT code", "known_error": "In our tests on over 100 crystals, our DFT code's and VASP's mean charges of an element differed by 0.01 e in the median, and by about 0.3 e at most, in perchlorates, where our DFT code's match a calculation with all the electrons."}, "notes": ["Sites are numbered by element in the order of the structure's list, and are given only where an element's atoms differ by 0.05 e or more.", "A Bader charge is not an oxidation state: in a salt it's usually smaller, and in an alloy it also counts how the atoms share the space.", "Our own script averages the atoms' charges, and gives any maximum of the density on a bond between two like atoms of a non-metal or metalloid to those atoms.", "The values leave out spin–orbit coupling.", "The remaining notes are on the crystal's structure and ground state.", "In a crystal of molecules, the gap in r²SCAN+rVV10 was typically 35 to 45% narrower than by G₀W₀ in our tests."], "structure": {"cell": {"a": 6.727, "b": 6.365, "c": 10.047, "beta": 96.15}, "sites": [["N", "2e", 0.0887, 0.25, 0.2091], ["H", "2e", 0.2215, 0.25, 0.1672], ["H", "2e", 0.9657, 0.25, 0.5305], ["H", "4f", 0.0114, 0.1178, 0.1743], ["H", "4f", 0.1573, 0.6108, 0.6065], ["H", "4f", 0.2169, 0.1112, 0.3858], ["Hg", "2e", 0.4357, 0.25, 0.8633], ["C", "2e", 0.1267, 0.25, 0.3585], ["C", "2e", 0.9328, 0.25, 0.4217], ["Br", "2e", 0.0341, 0.25, 0.8686], ["Br", "2e", 0.5164, 0.25, 0.6276], ["Br", "2e", 0.5647, 0.25, 0.1145]], "relaxed_in": "r²SCAN+rVV10", "starting_structure": "a calculated one from the Materials Project"}, "values": {"mean_charges_e": {"N": -1.12, "H": 0.21, "Hg": 0.69, "C": 0.12, "Br": -0.49}, "charges_of_unlike_sites_e": {"H1": 0.46, "H2": 0.04, "H3": 0.47, "H4": 0.03, "H5": 0.07, "C1": 0.28, "C2": -0.03, "Br1": -0.59, "Br2": -0.42, "Br3": -0.46}, "mean_basin_volumes_Å3": {"N": 12.7, "H": 5.4, "Hg": 24.5, "C": 9.1, "Br": 38.2}}, "ground_state": {"method": "r²SCAN+rVV10", "program": "our DFT code", "energy_above_hull_meV_per_atom": 30, "magnetic_order": "none"}, "run_times": {"this_property": ["Our DFT code, r²SCAN+rVV10 single point with Bader charges (30 atoms, 90 k-points): 15 s on 16 vCPUs (AMD EPYC)."]}}